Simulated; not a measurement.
{"formula": "FeRh6Ir5", "space_group": "Immm", "property": "electric field gradients and quadrupole couplings", "method": {"name": "r²SCAN", "program": "dft", "known_error": "These runs use the DFT code's usual PAW data, as the ground state did."}, "notes": ["The gradients are for atoms at rest. Vzz is the tensor's principal value of largest size. A coupling is the size of eQVzz/h, for the isotope's tabulated quadrupole moment Q (Stone, IAEA, INDC(NDS)-0833, 2021). A site's number counts its element's sites in the structure's order.", "Spin–orbit coupling is left out, which can move the gradients at and beside Ir. In our tests it moved some heavy elements' by next to nothing, and Bi's in Bi₂Se₃ by over half.", "The gradients are those of the magnetic state, whose order, uneven filling of the orbitals or slight distortion can give a site a gradient or an asymmetry that the structure's symmetry forbids. Where it makes a site's atoms differ, the largest is given. An NQR line leaves out the hyperfine field of that order, which would split it.", "The remaining notes are on the crystal's structure and ground state.", "r²SCAN puts the magnetic metals Cr, Fe and Co too low in energy beside many of their compounds, so one that has been made can seem unstable, most of all where that element is among its competing phases.", "r²SCAN can give a metal moments that are too large, or that the real one lacks, and can choose the wrong order."], "caution": "Some of these results are doubtful; see the notes after them.", "structure": {"cell": {"a": 3.802, "b": 7.649, "c": 11.403}, "sites": [["Fe", "2a", 0, 0, 0], ["Rh", "4h", 0, 0.2504, 0.5], ["Rh", "8l", 0, 0.2485, 0.1655], ["Ir", "2d", 0.5, 0, 0.5], ["Ir", "4i", 0, 0, 0.3322], ["Ir", "4j", 0.5, 0, 0.1648]], "relaxed_in": "r²SCAN", "starting_structure": "a calculated one from the Alexandria database"}, "values": {"sites": {"Fe": {"Vzz_1e21_V_per_m2": 1.08, "asymmetry": 0.2}, "Rh1": {"Vzz_1e21_V_per_m2": -0.98, "asymmetry": 0.02}, "Rh2": {"Vzz_1e21_V_per_m2": 0.89, "asymmetry": 0.48}, "Ir1": {"Vzz_1e21_V_per_m2": -2.82, "asymmetry": 0.3, "Vzz_axis": "along c", "isotope": "191Ir", "quadrupole_coupling_size_MHz": 55.6, "highest_NQR_line_MHz": 28.2}, "Ir2": {"Vzz_1e21_V_per_m2": -2.2, "asymmetry": 0.69, "Vzz_axis": "along c", "isotope": "191Ir", "quadrupole_coupling_size_MHz": 43.4, "highest_NQR_line_MHz": 23.3}, "Ir3": {"Vzz_1e21_V_per_m2": 2.55, "asymmetry": 0.31, "Vzz_axis": "along c", "isotope": "191Ir", "quadrupole_coupling_size_MHz": 50.2, "highest_NQR_line_MHz": 25.5}}}, "ground_state": {"method": "r²SCAN", "program": "dft", "energy_above_hull_meV_per_atom": 20, "magnetic_order": "antiferromagnetic"}, "notes_on_the_results": {"notes": ["At Ir1, a coarser mesh of k-points changes the gradient by 7%.", "By Löwdin's projections in the DFT code, Ir1's d orbitals hold 7.81 electrons, and dxy + dx²−y² − (dxz + dyz)/2 − dz² is 0.00, with z along the axis of Vzz; Ir2's d orbitals hold 7.86 electrons, and dxy + dx²−y² − (dxz + dyz)/2 − dz² is +0.01, with z along the axis of Vzz; Ir3's d orbitals hold 7.89 electrons, and dxy + dx²−y² − (dxz + dyz)/2 − dz² is 0.00, with z along the axis of Vzz. These counts move charge from anions to cations, so they compare only between sites with like neighbours, and to about 0.03 electron. A positive imbalance makes Vzz more positive, but uneven p orbitals, which aren't counted, often outweigh it.", "The gradient at Ir1, Ir2 and Ir3 is less sure than the known error says.", "At Fe, Rh1 and Rh2, a coarser mesh of k-points may change the gradient by up to a quarter, or by 0.04 × 10²¹ V/m² where it is small."]}, "run_times": {"this_property": ["r²SCAN single point with electric field gradients (24 atoms, 576 k-points, spin-polarised): 4.0 min on 16 vCPUs (Intel Xeon).", "r²SCAN single point with electric field gradients on a coarser k-mesh as a check (24 atoms, 270 k-points, spin-polarised): 2.6 min on 16 vCPUs (Intel Xeon).", "r²SCAN single point (24 atoms, 270 k-points, spin-polarised): 3.5 min on 16 vCPUs (Intel Xeon).", "Together these used 2.7 vCPU-hours."]}}